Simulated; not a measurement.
{"formula": "RuSi2", "space_group": "Cmce", "property": "spin–orbit splittings at the band edges", "method": {"name": "r²SCAN with spin–orbit coupling", "program": "dft", "known_error": "In our tests on 11 semiconductors with no atom heavier than tellurium, r²SCAN's split-off energies were typically 5% under the measured ones (in Carrier and Wei, arXiv:cond-mat/0403409), while its gaps are usually too narrow, and its spin splittings have had only one test against measurement (Sakano et al., arXiv:1205.3005)."}, "notes": ["The bands, and so the gap, were made self-consistent with spin–orbit coupling, with no atom moved.", "The crystal has an inversion, which with time reversal keeps every level twofold, so no band's spins are split.", "Coordinates of k are in the reciprocal axes of the conventional cell.", "The remaining notes are on the crystal's structure and ground state.", "In an intermetallic compound, boride, carbide or silicide of a transition metal, the gap in r²SCAN can be too wide as well as too narrow."], "values": {"r²SCAN_gap_without_the_coupling_eV": 0.78, "r²SCAN_gap_with_the_coupling_eV": 0.79, "valence_top_at": "zone-boundary point k = (1, 0, 0)", "conduction_bottom_at": "zone-boundary point k = (1, 0, 0)", "valence_spin_splitting_meV": 0, "valence_spin_splitting_coefficient_α_eV_Å": 0, "conduction_spin_splitting_meV": 0, "conduction_spin_splitting_coefficient_α_eV_Å": 0}, "structure": {"cell": {"a": 10.137, "b": 8.071, "c": 8.172}, "sites": [["Ru", "8d", 0.2148, 0, 0], ["Ru", "8f", 0, 0.1887, 0.1829], ["Si", "16g", 0.1269, 0.0508, 0.7248], ["Si", "16g", 0.1277, 0.2227, 0.4441]], "relaxed_in": "r²SCAN", "starting_structure": "a calculated one from the Materials Project"}, "ground_state": {"method": "r²SCAN", "program": "dft", "energy_above_hull_meV_per_atom": 0, "magnetic_order": "none"}, "notes_on_the_results": {"notes": ["Without the coupling, neither edge is a threefold level that lies clear of the other bands, so no split-off energy is given."]}, "run_times": {"this_property": ["r²SCAN+SOC single point with band energies (24 atoms, 48 k-points, with a search for the band edges): 7.6 min on 16 vCPUs (AMD EPYC)."]}}